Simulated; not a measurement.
{"formula": "IrAsS", "space_group": "P2_13", "property": "infrared spectrum", "method": {"name": "r²SCAN, from the harmonic vibrations at Γ and the Born charges", "program": "dft", "known_error": "In our tests of r²SCAN on 200 measured infrared and Raman lines of 41 crystals, half of the frequencies were within 1.6% and nine in ten within 7%, soft ones worst, but no intensity was compared with a measurement."}, "notes": ["By symmetry, the optical modes are 3A + 3E, seen in Raman spectra alone; and 8T, seen in both Raman and infrared spectra.", "Only a few kinds of bond are examined in naming a mode's motion, so it may also stretch others.", "The lines are at their harmonic, transverse frequencies. Stability away from Γ wasn't calculated. Intensities are areas, averaged over directions and for a mole of the formula as it's written. A relative one has the largest as 100, and is null where symmetry forbids the line. Only the main shares of the kinetic energy are given.", "The values leave out spin–orbit coupling.", "The remaining notes are on the crystal's structure and ground state.", "The gap in r²SCAN is typically 20 to 30% too narrow, by our tests."], "caution": "Some of these results are doubtful; see the notes after them.", "values": {"infrared_active_lines": 8, "strongest_line_cm-1": 278, "its_intensity_km_per_mol": 215, "total_intensity_km_per_mol": 565, "highest_polar_longitudinal_frequency_cm-1": 393, "lines": [{"frequency_cm-1": 130, "symmetry": "A", "relative_intensity": null, "raman_active": true, "kinetic_energy": "Ir 81%, As 15%"}, {"frequency_cm-1": 133, "symmetry": "T", "relative_intensity": 3, "raman_active": true, "kinetic_energy": "Ir 82%"}, {"frequency_cm-1": 142, "symmetry": "E", "relative_intensity": null, "raman_active": true, "kinetic_energy": "Ir 83%"}, {"frequency_cm-1": 173, "symmetry": "T", "relative_intensity": 8, "raman_active": true, "kinetic_energy": "Ir 97%"}, {"frequency_cm-1": 215, "symmetry": "A", "relative_intensity": null, "raman_active": true, "kinetic_energy": "As 77%, Ir 18%"}, {"frequency_cm-1": 228, "symmetry": "T", "relative_intensity": 59, "raman_active": true, "kinetic_energy": "As 80%"}, {"frequency_cm-1": 259, "symmetry": "E", "relative_intensity": null, "raman_active": true, "kinetic_energy": "As 86%"}, {"frequency_cm-1": 266, "symmetry": "T", "relative_intensity": 84, "raman_active": true, "kinetic_energy": "As 86%"}, {"frequency_cm-1": 278, "symmetry": "T", "relative_intensity": 100, "raman_active": true, "kinetic_energy": "As 76%, Ir 21%"}, {"frequency_cm-1": 336, "symmetry": "E", "relative_intensity": null, "raman_active": true, "kinetic_energy": "S 96%", "motion": "stretches Ir–S"}, {"frequency_cm-1": 344, "symmetry": "T", "relative_intensity": 3, "raman_active": true, "kinetic_energy": "S 92%", "motion": "stretches Ir–S"}, {"frequency_cm-1": 365, "symmetry": "T", "relative_intensity": 5, "raman_active": true, "kinetic_energy": "S 93%", "motion": "stretches Ir–S"}, {"frequency_cm-1": 368, "symmetry": "A", "relative_intensity": null, "raman_active": true, "kinetic_energy": "S 91%", "motion": "stretches As–S"}, {"frequency_cm-1": 393, "symmetry": "T", "relative_intensity": 0, "raman_active": true, "kinetic_energy": "S 88%", "motion": "stretches As–S"}]}, "structure": {"cell": {"a": 5.811}, "sites": [["Ir", "4a", 0.2531, 0.2531, 0.2531], ["As", "4a", 0.6331, 0.6331, 0.6331], ["S", "4a", 0.8628, 0.8628, 0.8628]], "relaxed_in": "r²SCAN", "starting_structure": "a calculated one from the Materials Project"}, "ground_state": {"method": "r²SCAN", "program": "dft", "energy_above_hull_meV_per_atom": 6, "magnetic_order": "none"}, "notes_on_the_results": {"notes": ["The second strongest line, at 266 cm⁻¹, is 84% as strong as the strongest, so a small error could make them change places.", "The Born charges, as means over directions and each element's atoms, are −3.37 for Ir, 2.96 for As and 0.41 for S. A line's dipole needn't follow from the mean Born charges, since their principal values run from −4.52 to −2.80 for Ir and from 0.17 to 0.89 for S. A flat surface's strongest phonon polariton, at which the permittivity is −1, lies at 292 cm⁻¹.", "The remaining notes are on the crystal's structure and ground state.", "The crystal lies 6 meV per atom above another structure of this formula, one built by analogy with a form of IrSbS, in space group Pca2_1."]}, "run_times": {"this_property": ["r²SCAN DFPT Γ-point phonons, permittivity and Born charges with their ground state (12 atoms, 5×5×5 k-mesh, further k-points of its own for the field's response): 44 s on 16 vCPUs (Intel Xeon)."]}}